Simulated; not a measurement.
{"formula": "HoNbO4", "space_group": "C2/c", "property": "Seebeck coefficient against doping and temperature", "of": {"carriers": "holes"}, "method": {"name": "Boltzmann equation at a constant relaxation time, on r²SCAN's bands with spin–orbit coupling", "program": "VASP 6.6.1 and BoltzTraP2 26.3.1", "known_error": "In our only tests with gaps over 1 eV in r²SCAN, on three oxides and TiCoSb, whose gaps reach 2.2 eV, it fell short of all 14 measured coefficients, typically by a third."}, "notes": ["The bands are VASP's, with its own PAW files, since our DFT code can't give spin–orbit coupling with the PAW files that we made to hold 4f in the core. So their gap without the coupling can differ from the ground state's.", "BoltzTraP2 interpolated the bands from 339 k-points that symmetry leaves distinct, and misses further points near the edges by about 2 meV.", "Each mass is that of one parabolic band with as many holes and the same conductivity or Seebeck coefficient.", "The values without an axis are for grains of all orientations side by side. In so low a symmetry the axes are the conductivity's principal ones, which are found anew at each doping and temperature.", "While one sign of carrier conducts, the coefficient depends on how the relaxation time changes with energy, and not on its length. The second set of values has scattering in proportion to the density of states, which in doped crystals missed measurements by more, nearly always falling short, and sometimes had the wrong sign.", "Doping only moves the Fermi level in the static crystal's bands, which is crude at 10²¹ per cm³. Phonon drag and polarons are left out, and whether the crystal can be so doped or so heated isn't calculated.", "The remaining notes are on the crystal's structure and ground state.", "Ho is calculated as trivalent, with its 4f electrons held in the core, so their moment and levels are left out. Its PAW file is pslibrary's, regenerated with an added f projector that was set by agreement with VASP.", "The gap in r²SCAN is usually too narrow, but the 4f levels that are left out, above all Pr's and Tb's, can really lie inside a wide gap, and make the real one narrower still."], "caution": "Some of these results are doubtful; see the notes after them.", "structure": {"cell": {"a": 7.057, "b": 10.915, "c": 5.078, "beta": 131.96}, "sites": [["Ho", "4e", 0, 0.1283, 0.25], ["Nb", "4e", 0, 0.6088, 0.25], ["O", "8f", 0.162, 0.2888, 0.662], ["O", "8f", 0.2484, 0.4677, 0.2034]], "relaxed_in": "r²SCAN", "starting_structure": "a calculated one from the Materials Project"}, "values": {"net_doping_per_cm3": [1e+18, 1e+19, 1e+20, 1e+21], "seebeck_coefficient_microvolt_per_K": {"300 K": [626, 428, 238, 102], "600 K": [743, 545, 350, 174], "900 K": [809, 611, 414, 225]}, "seebeck_coefficient_with_scattering_by_density_of_states_microvolt_per_K": {"300 K": [558, 361, 173, 27], "600 K": [656, 458, 262, 86], "900 K": [722, 523, 326, 139]}, "seebeck_coefficient_by_axis_microvolt_per_K": {"best conducting": {"300 K": [614, 417, 227, 92], "600 K": [727, 528, 333, 159], "900 K": [792, 594, 397, 210]}, "second": {"300 K": [636, 438, 247, 98], "600 K": [744, 546, 350, 171], "900 K": [807, 609, 412, 222]}, "third": {"300 K": [660, 462, 274, 144], "600 K": [800, 602, 406, 223], "900 K": [854, 656, 458, 264]}}, "conductivity_over_relaxation_time_1e18_per_ohm_m_s": {"300 K": [0.013, 0.12, 1.2, 10], "600 K": [0.0095, 0.095, 0.94, 8.2], "900 K": [0.0071, 0.071, 0.7, 6.4]}, "conductivity_over_relaxation_time_by_axis_1e18_per_ohm_m_s": {"best conducting": {"300 K": [0.022, 0.21, 2.1, 16], "600 K": [0.015, 0.15, 1.4, 12], "900 K": [0.01, 0.1, 0.99, 8.7]}, "second": {"300 K": [0.012, 0.12, 1.2, 10], "600 K": [0.0098, 0.098, 0.96, 8.3], "900 K": [0.0073, 0.072, 0.72, 6.5]}, "third": {"300 K": [0.0037, 0.037, 0.38, 4.4], "600 K": [0.0042, 0.042, 0.42, 4.4], "900 K": [0.004, 0.04, 0.4, 3.9]}}, "fermi_level_below_the_valence_band_top_eV": {"300 K": [-0.12, -0.06, 0.0, 0.11], "600 K": [-0.32, -0.2, -0.07, 0.07], "900 K": [-0.54, -0.36, -0.18, 0.01]}, "conductivity_mass_in_electron_masses": {"300 K": [2.3, 2.3, 2.3, 2.8], "600 K": [3.0, 3.0, 3.0, 3.4], "900 K": [4.0, 4.0, 4.0, 4.4]}, "seebeck_mass_in_electron_masses": {"300 K": [2.8, 2.8, 2.9, 3.7], "600 K": [3.5, 3.5, 3.5, 3.8], "900 K": [3.8, 3.8, 3.9, 4.0]}, "highest_power_factor_over_relaxation_time_1e10_W_per_m_K2_s": {"300 K": 10, "600 K": 25, "900 K": 32}, "doping_at_that_power_factor_per_cm3": {"300 K": 1e+21, "600 K": 1e+21, "900 K": 1e+21}, "seebeck_coefficient_at_that_power_factor_microvolt_per_K": {"300 K": 102, "600 K": 174, "900 K": 225}, "gap_of_these_bands_eV": 4.12}, "ground_state": {"method": "r²SCAN", "program": "our DFT code", "energy_above_hull_meV_per_atom": 0, "magnetic_order_without_4f_moments": "none"}, "notes_on_the_results": {"notes": ["The bands have a gap of 4.12 eV, against a gap of 4.12 eV without spin–orbit coupling. The 4f electrons of Ho are held in the core. That leaves out their moments, which would scatter the carriers, and their levels, which may lie in the gap and trap them.", "Within 0.3 eV of their top, the valence bands have maxima at Γ (one valley), at a point near k = (0.31, 1, −0.35) (2 valleys, 0.12 eV lower) and at the zone-boundary point k = (0, 1, 0) (one valley, in one spin–orbit branch, 0.15 eV lower). Here k is in the reciprocal axes of the conventional cell. Valleys with a barrier of under 15 meV between them count as one. Where the coupling parts the spins, a valley that is named for a point may lie beside it.", "The highest power factor is sought among the dopings of 10¹⁷ to 10²¹ per cm³ that give the coefficient the carriers' own sign, and leave the Fermi level within 0.5 eV of the gap. At 300, 600 and 900 K it is still rising at one of those limits."]}, "run_times": {"this_property": ["VASP, r²SCAN single point, 2 runs (12 atoms): 78 s (32 k-points, light settings) and 7.2 min (144 k-points) on 4 vCPUs (AMD EPYC).", "VASP, r²SCAN single point with band energies (12 atoms, 75 k-points, bands at 204 k-points): 4.4 min on 16 vCPUs (AMD EPYC).", "VASP, r²SCAN+SOC single point with band energies, 3 runs (12 atoms, 75 k-points): from 14 min (bands at 40 k-points) to 57 min (bands at 251 k-points) on 16 vCPUs (AMD EPYC), summing to 87 min.", "BoltzTraP2, band interpolation and Boltzmann transport (12 atoms, 22 bands, 339 irreducible k-points): 16 s on 4 vCPUs (Intel Xeon).", "BoltzTraP2, band interpolation and search for valleys (12 atoms, 22 bands, 339 irreducible k-points): 6 s on 4 vCPUs (Intel Xeon).", "Together these used 25 vCPU-hours."]}}